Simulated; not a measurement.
{"formula": "BiSbO4", "space_group": "P2_1/c", "property": "band gap", "method": {"name": "HSE06, without phonons or spin–orbit coupling, but for the values that name the coupling", "program": "dft", "known_error": "In our tests on 56 compounds of Tl, Pb or Bi, HSE06 without spin–orbit coupling missed the measured gap by 0.5 eV on average, and was usually too wide."}, "notes": ["The change that spin–orbit coupling makes to the gap is from HSE06 made self-consistent with it.", "In our tests on 16 gaps under 4 eV, HSE06 with the coupling was 0.2 eV narrower than measured on average, and it can be 1 eV narrower in an ionic crystal.", "Coordinates of k are in the reciprocal axes of the conventional cell."], "caution": "The crystal's structure or ground state is in some doubt; see the notes after the results.", "structure": {"cell": {"a": 5.947, "b": 5.053, "c": 5.757, "beta": 107.1}, "sites": [["Bi", "2a", 0, 0, 0], ["Sb", "2d", 0.5, 0, 0.5], ["O", "4e", 0.1843, 0.1424, 0.3966], ["O", "4e", 0.3788, 0.7223, 0.6926]], "relaxed_in": "r²SCAN", "starting_structure": "a calculated one from the Alexandria database"}, "values": {"band_gap_eV": 3.07, "gap_type": "direct", "valence_top_at": "zone-boundary point k = (0.5, 0, 0)", "conduction_bottom_at": "zone-boundary point k = (0.5, 0, 0)", "least_direct_gap_eV": 3.07, "band_gap_with_spin_orbit_eV": 2.83, "least_direct_gap_with_spin_orbit_eV": 2.83}, "ground_state": {"method": "r²SCAN", "program": "dft", "energy_above_hull_meV_per_atom": 89, "band_gap_eV": 2.35, "band_gap_with_spin_orbit_eV": 2.15, "magnetic_order": "none"}, "notes_on_the_results": {"notes": ["The remaining notes are on the crystal's structure and ground state.", "The crystal lies 89 meV per atom above another structure of this formula, a measured one (COD 1558107) in space group C2/c."]}, "run_times": {"this_property": ["HSE06 single point with band energies (12 atoms, 75 k-points, bands at 4 k-points): 14 s on 16 vCPUs (AMD EPYC).", "HSE06 single point (12 atoms, 24 k-points): 5 s on 16 vCPUs (AMD EPYC).", "HSE06+SOC single point (12 atoms, 24 k-points): 25 s on 16 vCPUs (AMD EPYC).", "Together these used 12 vCPU-minutes."]}}